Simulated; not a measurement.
{"formula": "C16H16N2O3S", "space_group": "P-1", "property": "effective masses", "method": {"name": "r²SCAN+rVV10 without spin–orbit coupling or phonons, as the bare bands' conductivity masses, averaged over each edge's carriers at 300 K", "program": "The DFT code and BoltzTraP2 26.3.1"}, "notes": ["A carrier's mass is the harmonic mean over directions.", "The distance to the next band is the least at one k-point, among the states within 0.1 eV of the edge.", "A density-of-states mass gives the effective density of states at 300 K, and can lie under the conductivity mass where a band isn't parabolic.", "Values are capped at 50 mₑ. A heavier mass is only rough, and the interpolation's noise can make it far too light.", "Coordinates of k are in the reciprocal axes of the conventional cell.", "The remaining notes are on the crystal's structure and ground state.", "In a crystal of molecules, the gap in r²SCAN+rVV10 was typically 35 to 45% narrower than by G₀W₀ in our tests."], "caution": "Some of these results are doubtful; see the notes after them.", "structure": {"cell": {"a": 7.393, "b": 8.996, "c": 12.022, "alpha": 92.1, "beta": 104.4, "gamma": 111.02}, "sites": [["C", "2i", 0.0187, 0.193, 0.4482], ["C", "2i", 0.0139, 0.7451, 0.3532], ["C", "2i", 0.0646, 0.3018, 0.5471], ["C", "2i", 0.1047, 0.2417, 0.3596], ["C", "2i", 0.1621, 0.6065, 0.9223], ["C", "2i", 0.197, 0.4607, 0.5539], ["C", "2i", 0.2336, 0.4017, 0.3663], ["C", "2i", 0.224, 0.8732, -0.0024], ["C", "2i", 0.2326, 0.9792, 0.0893], ["C", "2i", 0.2747, 0.1403, 0.0785], ["C", "2i", 0.2611, 0.9312, 0.8966], ["C", "2i", 0.2789, 0.5123, 0.4638], ["C", "2i", 0.2889, 0.9577, 0.298], ["C", "2i", 0.3086, 0.1973, 0.9766], ["C", "2i", 0.3022, 0.0926, 0.8865], ["C", "2i", 0.4081, 0.6018, 0.2641], ["H", "2i", 0.0723, 0.1583, 0.2834], ["H", "2i", 0.0556, 0.8084, 0.1722], ["H", "2i", 0.039, 0.5996, 0.8472], ["H", "2i", 0.0825, 0.9311, 0.5594], ["H", "2i", 0.127, 0.4906, 0.9536], ["H", "2i", 0.2339, 0.545, 0.6307], ["H", "2i", 0.2837, 0.9102, 0.461], ["H", "2i", 0.2793, 0.2203, 0.1496], ["H", "2i", 0.2637, 0.8536, 0.8268], ["H", "2i", 0.3027, 0.6397, 0.8978], ["H", "2i", 0.3029, 0.6632, 0.2537], ["H", "2i", 0.3384, 0.3227, 0.9674], ["H", "2i", 0.33, 0.1353, 0.8068], ["H", "2i", 0.3791, 0.6366, 0.4713], ["H", "2i", 0.4564, 0.6002, 0.1859], ["H", "2i", 0.4601, 0.3376, 0.6618], ["O", "2i", 0.0771, 0.3276, 0.7456], ["O", "2i", 0.1808, 0.7183, 0.0161], ["O", "2i", 0.3082, 0.4369, 0.2748], ["N", "2i", 0.1819, 0.9119, 0.1868], ["N", "2i", 0.1955, 0.8764, 0.3769], ["S", "2i", 0.4796, 0.8976, 0.6528]], "relaxed_in": "r²SCAN+rVV10", "starting_structure": "a measured one from the Crystallography Open Database"}, "values": {"electron_mass_mₑ": 20, "electron_masses_by_direction_mₑ": {"at 8° from the normal to the bc plane": 14, "at 12° from [01−1]": 16, "at 27° from [1−10]": "over 50"}, "electron_density_of_states_mass_mₑ": 10, "effective_density_of_conduction_states_at_300_K_per_cm3": 8.1e+20, "conduction_bottom_at": "zone-boundary point k = (0.5, −0.5, 0)", "distance_to_the_next_conduction_band_eV": 0.06, "hole_mass_mₑ": 15, "hole_masses_by_direction_mₑ": {"along a": 5.6, "at 15° from the normal to the ab plane": "over 50", "at 7° from the normal to the ac plane": "over 50"}, "hole_density_of_states_mass_mₑ": 9.3, "effective_density_of_valence_states_at_300_K_per_cm3": 7.1e+20, "valence_top_at": "zone-boundary point k = (0.5, 0, −0.5)", "distance_to_the_next_valence_band_eV": 0.04}, "ground_state": {"method": "r²SCAN+rVV10", "program": "dft", "energy_above_hull_meV_per_atom": 210, "magnetic_order": "none"}, "notes_on_the_results": {"notes": ["Electrons, whose edge lies at the zone-boundary point k = (0.5, −0.5, 0): 14.0 mₑ at 8° from the normal to the bc plane, 16.1 at 12° from [01−1] and 59 at 27° from [1−10], with a harmonic mean of 19.9. Their density-of-states mass, with all bands and valleys, is 10.1 mₑ. At the edge's own wavevector, the next band lies 0.23 eV higher. Among the states within 0.1 eV of the edge, that vertical distance falls to about 0.06 eV.", "Holes, whose edge lies at the zone-boundary point k = (0.5, 0, −0.5): 5.61 mₑ along a, 66 at 15° from the normal to the ab plane and 200 at 7° from the normal to the ac plane, with a harmonic mean of 15.1. Their density-of-states mass, with all bands and valleys, is 9.27 mₑ. At the edge's own wavevector, the next band lies 0.22 eV lower. Among the states within 0.1 eV of the edge, that vertical distance falls to about 0.04 eV.", "HSE06 puts the valence top at zone-boundary point k = (0.5, −0.5, 0), so the holes' masses may differ from these.", "The remaining notes are on the crystal's structure and ground state.", "Its volume ends 7% smaller than in the measured structure from which it began. The calculation leaves out thermal and zero-point expansion."], "on_the_method": {"known_error": "We have no test on crystals of molecules or on bands as narrow as its electrons' and holes', whose masses depend strongly on the functional, and whose real carriers often hop as small polarons."}}, "run_times": {"this_property": ["r²SCAN+rVV10 single point with band energies, 4 runs (76 atoms, 18 k-points): from 33 s (bands at 46 k-points) to 2.4 min (bands at 320 k-points) on 16 vCPUs (Intel Xeon), summing to 6.1 min.", "BoltzTraP2, band interpolation and Boltzmann transport (76 atoms, 6 bands, 227 irreducible k-points): 4 s on 4 vCPUs (AMD EPYC).", "Together these used 98 vCPU-minutes."]}}